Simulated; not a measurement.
{"formula": "NiFe2O4", "space_group": "Imma", "property": "relaxed structure and ground state", "method": {"name": "B3LYP", "program": "dft", "in_general": "The crystal is relaxed with density functional theory in a plane-wave PAW code, using B3LYP, a hybrid functional that was fitted to molecules, with a fifth of exact exchange, with spin. DFT starts from a learned potential's guess (PET-MAD or PET-OMat) where that lies near the starting structure, and from the starting structure too where the guess goes far. A few collinear magnetic orders are tried wherever a moment survives, and the relaxation keeps the starting symmetry unless such an order lowers it. All this is at 0 K, for perfectly ordered crystals, without zero-point energy, spin–orbit coupling, a Hubbard U or long-range dispersion forces. Here r²SCAN relaxes each crystal first and searches its magnetic orders. B3LYP then relaxes it again on a coarser k-mesh, and its energy is corrected to the usual mesh by the change that r²SCAN shows between the two. In HSE06, where we tested it, that leaves an error of about 2 meV per atom in an insulator, and up to 20 in a metal. Where both functionals give a crystal no moments and a gap of over 0.15 eV, and r²SCAN shows that the coarser mesh displaces its structure, that is corrected in the same way.", "caveats": ["Elemental Ni's magnetic order and energy are in doubt, since its d orbitals have several states. In our tests in HSE06, a ferromagnet of lower symmetry lay 0.05 eV per atom below the cubic one that was compared.", "The real crystal is a cubic inverse spinel, with Ni and Fe mixed on the octahedral sites. This is an ordered model of it, in Imma, whose a and b axes lie at 45° to the cube's."]}, "notes": ["Elemental Ni's magnetic order and energy are in doubt, since its d orbitals have several states. In our tests in HSE06, a ferromagnet of lower symmetry lay 0.05 eV per atom below the cubic one that was compared."], "structure": {"cell": {"a": 5.956, "b": 5.944, "c": 8.373}, "sites": [["Ni", "4a", 0, 0, 0], ["Fe", "4c", 0.25, 0.25, 0.25], ["Fe", "4e", 0, 0.25, 0.621], ["O", "8h", 0, 0.0142, 0.2489], ["O", "8i", 0.2422, 0.25, 0.0097]], "relaxed_in": "B3LYP", "starting_structure": "a calculated one from the Materials Project", "before_relaxation": {"space_group": "Imma", "cell": {"a": 5.878, "b": 5.881, "c": 8.26}, "sites": [["Ni", "4a", 0, 0, 0], ["Fe", "4c", 0.25, 0.25, 0.25], ["Fe", "4e", 0, 0.25, 0.6225], ["O", "8h", 0, 0.0135, 0.2477], ["O", "8i", 0.2404, 0.25, 0.0084]]}}, "values": {"volume_Å3_per_atom": 10.59, "density_g_per_cm3": 5.25, "formation_energy_eV_per_atom": -1.744, "band_gap_eV": 2.52, "least_direct_gap_eV": 3.05, "magnetic_order": "ferrimagnetic", "net_spin_moment_μB_per_formula_unit": 2.0, "largest_atomic_spin_moment_μB": 3.94}, "notes_on_the_results": {"notes": ["Relaxed NiFe₂O₄: space group Imma, 14 atoms in the primitive cell, 10.59 Å³ per atom, 5.25 g/cm³", "Neighbours: Ni has 6 O (4 at 2.07 and 2 at 2.09 Å) [NiO₆ octahedron, angles 86 to 94°]. Fe1 has 6 O (2 at 2.01 and 4 at 2.05 Å) [FeO₆ octahedron, angles 87 to 93°]. Fe2 has 4 O (2 at 1.89 and 2 at 1.91 Å) [FeO₄ tetrahedron]. O1 has 3 Fe (1 at 1.91 and 2 at 2.05 Å) and 1 Ni at 2.09 Å. O2 has 2 Fe at 1.89 and 2.01 Å and 2 Ni at 2.07 Å. The shortest Ni–Fe distance is 2.97 Å, Ni–Ni 2.97 Å and Fe–Fe 2.98 Å.", "Formation energy: −1.744 eV per atom, from ferromagnetic fcc Ni (space group Fm-3m), ferromagnetic bcc Fe (space group Im-3m) and O₂ molecules.", "Magnetism: ferrimagnetic, with a net moment of 2.00 μB per formula unit (μ₀M = 0.315 T). Spins are parallel out to 2.98 Å, and opposed in all of the Fe1–Fe2 pairs at 3.44 Å and in all of the Fe2–Ni pairs at 3.48 Å. The moments within atomic spheres, whose radii are about 0.4 of each atom's shortest bond and so grow with it, are Ni 1.63, Fe1 3.94, Fe2 −3.70, O1 0.10 μB. r²SCAN searched the magnetic orders from 19 collinear starts, and its best with opposed spins was then relaxed in B3LYP, as were parallel spins. In B3LYP it lies 223 meV per Ni or Fe atom below them. In r²SCAN itself, the best order with opposed spins lies 300 meV per Ni or Fe atom below parallel spins.", "r²SCAN had relaxed the crystal to 10.22 Å³ per atom.", "Band gap (B3LYP): 2.52 eV, from the top of the valence bands at Γ in the majority spin to the bottom of the conduction bands at Γ in the other. The least direct gap within one spin is 3.05 eV, at the zone-boundary point k = (0, 0, 1). On this structure r²SCAN's gap is 0.77 eV, and its least direct gap within one spin is 1.03 eV. Here k is in the reciprocal axes of the conventional cell."]}, "run_times": {"this_calculation": ["r²SCAN single point, 22 runs: from 12 s (14 atoms, 72 k-points, light settings) to 2.1 min (14 atoms, 72 k-points, spin-polarised, light settings) on 4 vCPUs (Intel Xeon), summing to 16 min.", "r²SCAN single point, 5 runs (14 atoms, spin-polarised): from 17 s to 56 s (both of those: 300 k-points) on 16 vCPUs (Intel Xeon), summing to 3.1 min.", "r²SCAN relaxation, 2 runs (14 atoms, 5×5×5 k-mesh, spin-polarised, 6 steps): 30 to 53 s each on 16 vCPUs (Intel Xeon).", "B3LYP single point, 5 runs (14 atoms, spin-polarised): from 74 s (4×4×4 k-mesh) to 27 min (48 k-points) on 16 vCPUs, summing to 40 min.", "PBEsol+U single point, 2 runs (14 atoms, 16 k-points, spin-polarised): 6 to 8 s each on 4 vCPUs (Intel Xeon).", "B3LYP relaxation, 2 runs (14 atoms, 4×4×4 k-mesh, spin-polarised, 5 steps): 5.3 to 18 min each on 16 vCPUs (Intel Xeon).", "r²SCAN single point with band energies, 2 runs (14 atoms, 300 k-points, spin-polarised): 42 s (bands at 153 k-points) and 58 s (bands at 16 k-points) on 16 vCPUs (Intel Xeon).", "B3LYP single point with band energies (14 atoms, 48 k-points, bands at 2 k-points, spin-polarised): 22 min on 16 vCPUs (AMD EPYC).", "Together these used 25 vCPU-hours."]}}